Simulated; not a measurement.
{"formula": "CaSn(BO3)2", "space_group": "R-3", "property": "phonon spectrum", "method": {"name": "harmonic phonons by finite displacements in r²SCAN", "program": "The DFT code for the forces and phonopy 4.13 for the interpolation, with our own scripts for the force constants and sums", "known_error": "In our tests of r²SCAN on insulators without moments, the highest optical frequency at Γ, without any longitudinal shift, was typically 1.3% from the measured one (91 crystals) and the entropy at 298 K 1.2% (62), with nine in ten within about 6 and 4%, but one soft polar mode was 30% too low."}, "notes": ["The force constants are from frozen waves at 8 distinct wavevectors, on a superlattice that is at least 15 Å across.", "The LO–TO splitting is from Born charges and ε∞ found by perturbation theory with r²SCAN.", "The optical frequencies at Γ are without the shift of the longitudinal modes.", "The sums over the modes are given whether or not the crystal survives to each temperature, and leave out anharmonicity and thermal expansion.", "An instability between the calculated wavevectors could be missed, as could a weak one to a uniform strain.", "The Debye temperature is that of a Debye spectrum with the same mean frequency, and can lie far from the usual one, which rests on the sound waves.", "The dispersion's lines are in the reciprocal axes of the conventional cell, and run from Γ up to the wave that doubles the primitive cell. A point with * is interpolated, which is least sure for the lowest branches, and can make a real mode imaginary. At ζ = 0 the longitudinal modes have their shift for that direction.", "Wavevectors q are in the reciprocal axes of the conventional cell.", "The values leave out spin–orbit coupling.", "The remaining notes are on the crystal's structure and ground state.", "The gap in r²SCAN is typically 20 to 30% too narrow, by our tests."], "structure": {"cell": {"a": 4.868, "c": 16.104}, "sites": [["Ca", "3a", 0, 0, 0], ["Sn", "3b", 0, 0, 0.5], ["B", "6c", 0, 0, 0.2396], ["O", "18f", 0.0292, 0.7331, 0.2419]], "relaxed_in": "r²SCAN", "starting_structure": "a measured one from the Crystallography Open Database"}, "values": {"has_imaginary_modes": false, "highest_frequency_cm-1": 1397, "optical_frequencies_at_gamma_cm-1": [170, 170, 196, 215, 215, 238, 238, 276, 289, 376, 376, 386, 386, 402, 445, 646, 646, 659, 659, 727, 747, 958, 959, 1238, 1238, 1241, 1241], "highest_longitudinal_frequency_at_gamma_cm-1": 1397, "frequencies_at_zone_boundary_cm-1": {"q = (0, 0, 3/2)": [82, 82, 135, 148, 148, 221, 221, 238, 238, 247, 271, 272, 369, 369, 391, 391, 443, 455, 645, 645, 661, 661, 760, 775, 959, 960, 1230, 1230, 1249, 1249], "q = (0, 1/2, 1)": [84, 118, 144, 172, 180, 211, 218, 233, 235, 265, 288, 304, 352, 382, 409, 417, 421, 427, 630, 636, 651, 661, 737, 740, 955, 960, 1237, 1268, 1282, 1361], "q = (1/2, 0, 1/2)": [103, 139, 148, 186, 197, 201, 208, 214, 251, 256, 274, 291, 360, 374, 393, 412, 425, 431, 627, 638, 654, 666, 737, 739, 956, 958, 1239, 1271, 1296, 1362]}, "dispersion_cm-1": {"(ζ, 0, 0)": {"ζ = 0": [0, 0, 0, 170, 188, 196, 215, 215, 238, 262, 276, 289, 376, 386, 386, 402, 445, 454, 646, 646, 659, 669, 727, 747, 958, 959, 1238, 1238, 1241, 1397], "ζ = 3/4": [86, 93, 127, 173, 179, 199, 222, 229, 241, 260, 277, 294, 364, 378, 400, 407, 422, 439, 636, 648, 653, 661, 742, 753, 958, 958, 1235, 1259, 1269, 1323], "ζ = 3/2": [84, 118, 144, 172, 180, 211, 218, 233, 235, 265, 288, 304, 352, 382, 409, 417, 421, 427, 630, 636, 651, 661, 737, 740, 955, 960, 1237, 1268, 1282, 1361]}, "(ζ, ζ, 0)": {"ζ = 0": [0, 0, 0, 170, 188, 196, 215, 215, 238, 262, 276, 289, 376, 386, 386, 402, 445, 454, 646, 646, 659, 669, 727, 747, 958, 959, 1238, 1238, 1241, 1397], "ζ = 1/3*": [108, 144, 146, 178, 184, 200, 219, 225, 264, 266, 278, 287, 371, 377, 378, 417, 423, 424, 631, 642, 650, 652, 737, 738, 957, 958, 1256, 1271, 1284, 1363], "ζ = 1/2": [84, 118, 144, 172, 180, 211, 218, 233, 235, 265, 288, 304, 352, 382, 409, 417, 421, 427, 630, 636, 651, 661, 737, 740, 955, 960, 1237, 1268, 1282, 1361]}, "(0, 0, ζ)": {"ζ = 0": [0, 0, 0, 170, 170, 215, 215, 238, 238, 258, 276, 293, 376, 376, 386, 386, 445, 455, 646, 646, 659, 659, 747, 786, 958, 962, 1238, 1238, 1241, 1241], "ζ = 3/4*": [52, 52, 89, 161, 161, 217, 217, 240, 240, 263, 266, 284, 371, 371, 390, 390, 445, 454, 645, 645, 661, 661, 752, 782, 957, 961, 1232, 1232, 1247, 1247], "ζ = 3/2": [82, 82, 135, 148, 148, 221, 221, 238, 238, 247, 271, 272, 369, 369, 391, 391, 443, 455, 645, 645, 661, 661, 760, 775, 959, 960, 1230, 1230, 1249, 1249]}}, "density_of_states": {"bin_width_cm-1": 100, "percent_of_modes": [3, 15, 22, 9, 11, 0, 13, 7, 0, 7, 0, 0, 10, 3]}, "mean_frequency_cm-1": 531, "mean_frequency_by_element_cm-1": {"Ca": 214, "Sn": 210, "B": 903, "O": 514}, "debye_temperature_of_the_mean_frequency_K": 1019, "widest_gap_cm-1": 267, "branch_groups": [{"branches": 12, "range_cm-1": [0, 304], "kinetic_energy_percent": {"O": 51, "Ca": 23, "Sn": 20}}, {"branches": 6, "range_cm-1": [352, 455], "kinetic_energy_percent": {"O": 76, "B": 13}}, {"branches": 4, "range_cm-1": [627, 669], "kinetic_energy_percent": {"O": 91}}, {"branches": 2, "range_cm-1": [727, 786], "kinetic_energy_percent": {"B": 69, "O": 31}}, {"branches": 2, "range_cm-1": [955, 962], "kinetic_energy_percent": {"O": 99}}, {"branches": 4, "range_cm-1": [1229, 1397], "kinetic_energy_percent": {"B": 73, "O": 27}}], "zero_point_energy_meV_per_atom": 98.8, "vibrational_free_energy_meV_per_atom": {"50 K": 99, "100 K": 98, "200 K": 91, "298 K": 79, "600 K": 12, "1000 K": -129}, "vibrational_entropy_J_per_K_mol_atoms": {"50 K": 0.6, "100 K": 3.1, "200 K": 9.2, "298 K": 14.7, "600 K": 27.7, "1000 K": 39.1}, "isochoric_heat_capacity_J_per_K_mol_atoms": {"50 K": 1.7, "100 K": 5.8, "200 K": 12.0, "298 K": 15.7, "600 K": 21.1, "1000 K": 23.3}, "isochoric_specific_heat_at_298_K_J_per_g_K": 0.567, "mean_on_site_force_constant_N_per_m": {"Ca": 125, "Sn": 440, "B": 622, "O": 340}, "rms_displacement_along_one_axis_at_298_K_Å": {"Ca": 0.08, "Sn": 0.061, "B": 0.071, "O": 0.082}, "rms_displacement_along_one_axis_at_0_K_Å": {"Ca": 0.047, "Sn": 0.031, "B": 0.051, "O": 0.055}, "rms_displacement_by_axis_at_298_K_Å": {"Ca": {"c": 0.075, "perpendicular to c": 0.082}, "Sn": {"c": 0.068, "perpendicular to c": 0.058}, "B": {"c": 0.08, "perpendicular to c": 0.067}, "O": {"c": 0.095, "perpendicular to c": 0.075}}}, "ground_state": {"method": "r²SCAN", "program": "dft", "energy_above_hull_meV_per_atom": 0, "magnetic_order": "none"}, "notes_on_the_results": {"notes": ["The zone's boundary is listed only where a wave doubles the cell. The softest mode there has 55% of its kinetic energy on Sn and 37% on O, and moves the atoms mostly perpendicular to c. Sn moves furthest."]}, "run_times": {"this_property": ["r²SCAN single point, 51 runs: from 7 s (10 atoms, 128 k-points) to 27 s (20 atoms, 64 k-points) on 4 vCPUs (AMD EPYC), summing to 16 min.", "r²SCAN single point, 60 runs (40 atoms, 32 k-points): 12 to 31 s each on 16 vCPUs, summing to 16 min.", "r²SCAN DFPT permittivity and Born charges with their ground state (10 atoms, 98 k-points, further k-points of its own for the field's response): 7 s on 16 vCPUs (AMD EPYC).", "phonopy, phonon spectrum and thermal properties from given force constants (10 atoms): 6 s on 4 vCPUs (AMD EPYC).", "phonopy, phonon density of states from given force constants (10 atoms): 4 s on 4 vCPUs (AMD EPYC).", "phonopy, phonon dispersion from given force constants (10 atoms): 2 s on 4 vCPUs (AMD EPYC).", "Together these used 5.3 vCPU-hours."]}}